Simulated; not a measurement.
{"formula": "Ba2Br3Cl", "space_group": "P-4m2", "property": "spin–orbit splittings at the band edges", "method": {"name": "r²SCAN with spin–orbit coupling", "program": "dft", "known_error": "In our tests on 11 semiconductors with no atom heavier than tellurium, r²SCAN's split-off energies were typically 5% under the measured ones (in Carrier and Wei, arXiv:cond-mat/0403409), while its gaps are usually too narrow, and its spin splittings have had only one test against measurement (Sakano et al., arXiv:1205.3005)."}, "notes": ["The bands, and so the gap, were made self-consistent with spin–orbit coupling, with no atom moved.", "The remaining notes are on the crystal's structure and ground state.", "The gap of a halide in r²SCAN+rVV10 is typically 25 to 35% too narrow, by our tests."], "values": {"r²SCAN_gap_without_the_coupling_eV": 5.3, "r²SCAN_gap_with_the_coupling_eV": 5.25, "valence_top_at": "M", "conduction_bottom_at": "M", "valence_spin_splitting_meV": 0, "valence_spin_splitting_coefficient_α_eV_Å": "under 0.05", "conduction_spin_splitting_meV": 0, "conduction_spin_splitting_coefficient_α_eV_Å": "under 0.05"}, "structure": {"cell": {"a": 5.357, "c": 7.577}, "sites": [["Ba", "2g", 0, 0.5, 0.2562], ["Br", "1a", 0, 0, 0], ["Br", "1b", 0.5, 0.5, 0], ["Br", "1c", 0.5, 0.5, 0.5], ["Cl", "1d", 0, 0, 0.5]], "relaxed_in": "r²SCAN+rVV10", "starting_structure": "a calculated one from the Open Quantum Materials Database"}, "ground_state": {"method": "r²SCAN+rVV10", "program": "dft", "energy_above_hull_meV_per_atom": 49, "magnetic_order": "none"}, "notes_on_the_results": {"notes": ["Without the coupling, neither edge is a threefold level that lies clear of the other bands, so no split-off energy is given.", "Spins at the valence edge: the band's two branches lie within 1 meV of each other. Near M they have no splitting that is linear in k, or one with a coefficient under 0.05 eV Å. The fit gives about 0.023, which is too small to be resolved here.", "Spins at the conduction edge: the band's two branches lie within 1 meV of each other. Near M they have no splitting that is linear in k, or one with a coefficient under 0.05 eV Å. The fit gives about 0.010, which is too small to be resolved here."]}, "run_times": {"this_property": ["r²SCAN single point, 2 runs (6 atoms): 5 s (36 k-points) and 12 s (245 k-points) on 4 vCPUs (Intel Xeon).", "r²SCAN single point with band energies, 2 runs (6 atoms, 36 k-points): 6 s (bands at 6 k-points) and 9 s (bands at 40 k-points) on 4 vCPUs (Intel Xeon).", "r²SCAN+SOC single point with band energies (6 atoms, 36 k-points, with a search for the band edges over many further k-points): 23 s on 16 vCPUs (Intel Xeon).", "Together these used 8.3 vCPU-minutes."]}}